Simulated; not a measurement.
{"reaction": "[Al(H₂O)₆]³⁺ + C₈H₄O₄²⁻ ⇌ [Al(C₈H₄O₄)(H₂O)₄]⁺ + 2 H₂O", "what": "Binding of C₈H₄O₄²⁻, to give Al(III) with 1 × phthalate, at a net charge of +1", "ligand": {"name": "phthalate", "as_a_neutral_molecule": "C₈H₆O₄", "SMILES_without_its_movable_protons,_and_with_its_donors_numbered": "[O-:1]C(=[O:2])c1ccccc1C([O-:3])=[O:4]"}, "about": "An equilibrium in water at 25 °C and infinite dilution, of the sort that decides what wet etches, cleans and polishes dissolve and keep in solution. A complex here has one central atom, and is given in its lowest form found, with whatever number of bound waters that has. Ions and ligands are crossed to fill series, so many of these species would really precipitate, polymerise or react further, or form too slowly to be seen, and none of that is considered.", "series": ["Binding of C₈H₄O₄²⁻, to give M(III) with 1 × phthalate, at a net charge of +1", "Binding of L, with a charge of −2, to give Al(III) with 1 × L, at a net charge of +1", "Binding of C₈H₄O₄²⁻, to give Al(III) with n × phthalate, at a net charge of +3 − 2n"], "method": {"solvent": "There are two models of the water, both inside a continuum. The fuller one gives each solute 12 explicit outer waters, beyond any that are bound to its centre. The other has no outer waters. The continuum has no hydrogen bonds, and hydrates small or highly charged ions too weakly, so without outer waters a reaction that neutralises charge is often too favourable by many powers of ten.", "structures": "The learned potential OrbMol-v2, with a cheap continuum and corrections from DFT, searched the number of bound waters, the donors, the protons' places, the shape and the conformation. The lowest forms were then relaxed in B3LYP-D4 by PySCF, in C-PCM water with SMD's radii, with def2-SVP on H to F, def2-TZVP on heavier atoms (less the main groups' f functions), and diffuse functions on N, chalcogens and halogens. They were ranked by their free energy in ωB97M-V, the main method, less 8 kJ/mol for each bound water, which is our estimate of its gain from outer waters. The lowest was given outer waters, as were any close second and any likely form with one or two more bound waters, which may last only among outer ones. The lowest of those was then taken, by that method and the potential's vibrations, or by DFT's own where those were in doubt. It's used in every method. The model with no outer waters uses the form from which that cluster was begun, which needn't be its own lowest. Except under its clusters, a species is described below as it is with no outer waters.", "outer_waters": "The learned potential searched about 250 arrangements of the outer waters on that form, and B3LYP-D4 relaxed the whole of the likeliest cluster in which the solute keeps its protons and ligands. Its vibrations are from one-sided differences of DFT's forces, less the potential's estimate of their anharmonic error. A solute X has the chemical potential of X(H₂O)₁₂, less that of (H₂O)₁₂ at a twelfth of the liquid's concentration. One minimum so stands for the liquid's many arrangements. Bound waters may come off as it relaxes, which leaves more than 12 outer ones, and those further ones are subtracted at water's own chemical potential. The solute's conformation isn't searched again among the waters, so it may keep an inner hydrogen bond that they would really open. A free ligand, or an ion with only water's ligands, usually has the mean of two or three independent searches. Any CCSD(T) value with outer waters is ωB97M-V's, plus what CCSD(T) changes in the reaction without them, in which each proton is for this counted as H₃O⁺ less H₂O. There is none if a species has another form among the waters.", "free_energies": "All methods share the terms for nuclear motion: a rigid rotor with B3LYP-D4's unscaled harmonic vibrations, from differences of its forces, with Grimme's free-rotor entropy for modes under about 100 cm⁻¹. Small imaginary wavenumbers, which waters' nearly free turns often give, count as real. The terms include the spin's multiplicity and the symmetry number, which for a complex and its clusters is that of its donors on the nearest ideal polyhedron, halved if it's chiral and its ligand isn't. A linear complex has the whole molecule's, if that is larger. Other forms, conformers and orbital degeneracy aren't counted. Solutes are at 1 mol/L, and water is the pure liquid.", "energies": "Final energies are single points by PySCF, in the def2-TZVPD basis with density fitting, in SMD's continuum of water at 25 °C, with SMD18's radii for Br and I and at least 2 Å for each metal. Elements past Kr have def2's scalar-relativistic core potentials, and there is no other relativity, no spin–orbit coupling and no counterpoise correction. The second continuum is C-PCM, with 1.2 times the van der Waals radii (1.32 Å for H, and at least 2.4 Å for metals) and no surface tensions. The values in a vacuum are on the same structures. There most ions with two or more negative charges don't bind their last electrons, which only the basis holds in. CCSD(T) is a composite estimate of its basis limit in a vacuum, with ωB97M-V's solvation energy added: Hartree–Fock in quadruple zeta, MP2's correlation extrapolated from triple and quadruple zeta (both by PySCF), and Psi4's DLPNO-CCSD(T) less its local MP2 in triple zeta, with its normal cut-offs, but for a tight one on pairs and looser ones on triples. The bases are jun-cc-pV(n+d)Z for H, B to F and Al to Cl, cc-pwCVnZ for the d block, and aug-cc-pwCVnZ less its highest diffuse shell for the heavier p block, with core potentials from Cu on. The d block's outer cores and the heavier p block's d shells are correlated, and other cores are frozen. On 14 small reactions of ours, the local approximation was 0.014 eV (0.6% of their mean size) from canonical CCSD(T) on average, and at most 0.04 eV (3%), and bound every complex a little too weakly.", "water": "With outer waters, a water molecule's chemical potential is the step from (H₂O)₁₂ to (H₂O)₁₃, by the means of about 16 searches of each. Without them, it's that of one molecule in the continuum, at 55.34 mol/L.", "properties": "Charges, spins and Wiberg's bond orders are of ωB97M-V's orbitals in SMD, in intrinsic atomic orbitals that are built on the free atoms' Hartree–Fock orbitals. The frontier levels are that calculation's too, where the lowest empty one is often a diffuse state, and the dipole is about the centre of mass.", "tests": "Of 464 species that were searched again with twice the starts, 13 came out over 14 kJ/mol lower with outer waters, which is 2.5 powers of ten in a constant, and 13 as much higher. The largest fall was 25 kJ/mol. Of 925 searches of outer waters on ions that had several, 1 ended over 25 kJ/mol above their middle one, or the lower of two. Such a stray is left out, but wouldn't be noticed in a complex with a ligand, which nearly always has only one. In 189 reactions with no outer waters, ωB97M-V/def2-QZVPPD was 2.9 kJ/mol from the main method on average (4.2% of their free energies' mean size). In 189 reactions with no outer waters, ωB97M-V by Psi4 was 0.9 kJ/mol from the main method on average (1.3% of their free energies' mean size).", "runs": "The runs below include those on rival forms, whose warnings needn't apply to the forms that are used."}, "results": [{"model": "with 12 outer waters", "equation": "[Al(H₂O)₆]³⁺ + C₈H₄O₄²⁻ ⇌ [Al(C₈H₄O₄)(H₂O)₄]⁺ + 2 H₂O", "known_error": "Against 553 binding constants that were measured, or follow from measured constants, ωB97M-V's values with 12 outer waters were 2.5 powers of ten off on average (50% of their mean size), with a mean error of +1.8. The other methods' average misses were: PBE0-D3(BJ) 3.3, r²SCAN-D4 2.9, CCSD(T) 2.5 (on 131). Between like-charged cases that differ only in the ion or the ligand, the 2741 changes were off by 67% of their measured mean size, and 92% of the 1754 of a power of ten or more had the right sign. Within one oxidation state, the 2708 changes were off by 67% of their measured mean size, and 92% of the 1736 of a power of ten or more had the right sign. The check of ωB97M-V, whose marks were 2 powers of ten, 50% and 85%, was missed. For the 172 with a ligand that we class, like this one, as binding by two donors, the mean error was +2.3, with a standard deviation of 1.8. For the 22 with this case's charges, the mean error was +1.6, with a standard deviation of 1.7. For the 10 with this ion, the mean error was +3.8, with a standard deviation of 4.7. For the 5 with this ligand, the mean error was +2.2, with a standard deviation of 1.7.", "scatter": "Independent searches of one solute's outer waters scatter by about 6 kJ/mol, which here is a standard deviation of about 1.3 in the value.", "log₁₀ K of binding": {"ωB97M-V": 6.1, "PBE0-D3(BJ)": 6.9, "r²SCAN-D4": 5.9, "CCSD(T)": 6.9}, "agreement": "The 4 methods agree in sign, and span 1.0, or 16% of ωB97M-V's value. They share the structures and the model of the water, whose errors aren't in that spread."}, {"model": "with no outer waters", "equation": "[Al(H₂O)₆]³⁺ + C₈H₄O₄²⁻ ⇌ [Al(C₈H₄O₄)(H₂O)₄]⁺ + 2 H₂O", "known_error": "Against 553 binding constants that were measured, or follow from measured constants, ωB97M-V's values with no outer waters were 9.3 powers of ten off on average (185% of their mean size), with a mean error of +9.3. The other methods' average misses were: PBE0-D3(BJ) 10.0, r²SCAN-D4 10.1, LC-ωPBE-D3(BJ) 10.4, CCSD(T) 9.1 (on 188). Between like-charged cases that differ only in the ion or the ligand, the 2741 changes were off by 121% of their measured mean size, and 93% of the 1754 of a power of ten or more had the right sign. Within one oxidation state, the 2708 changes were off by 120% of their measured mean size, and 93% of the 1736 of a power of ten or more had the right sign. The check of ωB97M-V, whose marks were 2 powers of ten, 50% and 85%, was missed. For the 172 with a ligand that we class, like this one, as binding by two donors, the mean error was +9.8, with a standard deviation of 4.6. For the 22 with this case's charges, the mean error was +14.4, with a standard deviation of 6.3. For the 10 with this ion, the mean error was +20.4, with a standard deviation of 11.9. For the 5 with this ligand, the mean error was +10.5, with a standard deviation of 3.6.", "log₁₀ K of binding": {"ωB97M-V": 21.4, "PBE0-D3(BJ)": 21.8, "r²SCAN-D4": 20.7, "LC-ωPBE-D3(BJ)": 22.0, "CCSD(T)": 22.1}, "agreement": "The 5 methods agree in sign, and span 1.4, or 7% of ωB97M-V's value. They share the structures and the model of the water, whose errors aren't in that spread.", "in_another_continuum": {"ωB97M-V in C-PCM": 33.8}}], "free_energy's_parts_kJ_per_mol": {"ωB97M-V energy in a vacuum": -2397.4, "ωB97M-V SMD solvation": 2286.0, "B3LYP-D4 nuclear motion, with spin and symmetry": -10.5, "total with no outer waters": -121.9, "ωB97M-V change to the model with outer waters": 87.0, "total with 12 outer waters": -34.9}, "species": [{"species": "[Al(H₂O)₆]³⁺", "spin": "singlet", "coordination_number": 6, "shape": "octahedral", "bonds_to_the_centre": [{"donor": "H₂O", "B3LYP-D4_lengths_Å": [1.901, 1.901, 1.902, 1.902, 1.902, 1.903], "ωB97M-V_bond_orders": [0.38, 0.38, 0.38, 0.38, 0.37, 0.38]}], "ωB97M-V_charges_e": {"Al": 1.6, "H₂O, on average": 0.23}, "most_positive_proton": {"on": "O", "ωB97M-V_charge_e": 0.462, "B3LYP-D4_bond_length_Å": 0.973}, "ωB97M-V_levels_eV": {"highest filled": -13.354, "lowest empty": 0.156}, "ωB97M-V_dipole_D": 2.11, "ωB97M-V_SMD_solvation_energy_kJ_per_mol": -1971.8, "CCSD_T1_diagnostic": 0.008, "B3LYP-D4_zero_point_energy_kJ_per_mol": 400.5, "B3LYP-D4_symmetric_stretch_of_the_bonds_to_the_centre_cm⁻¹": 475, "symmetry_number": 24, "searched": {"relaxations by the learned potential": 264, "constitutions ranked by DFT": 7, "forms that DFT began to relax": 2}, "its_clusters_with_outer_waters": [{"hydrogen_bonds_given_to_the_outer_waters": 12, "hydrogen_bonds_taken_from_them": 1, "ωB97M-V_charge_on_them_e": 1.05, "B3LYP-D4_bonds_to_the_centre_Å": {"H₂O": [1.897, 1.899, 1.904, 1.906, 1.91, 1.936]}, "ωB97M-V_chemical_potential_less_that_with_no_outer_waters_kJ_per_mol": -100.9}, {"hydrogen_bonds_given_to_the_outer_waters": 12, "hydrogen_bonds_taken_from_them": 1, "ωB97M-V_charge_on_them_e": 1.06, "B3LYP-D4_bonds_to_the_centre_Å": {"H₂O": [1.897, 1.903, 1.908, 1.912, 1.913, 1.917]}, "ωB97M-V_chemical_potential_less_that_with_no_outer_waters_kJ_per_mol": -102.1}, {"hydrogen_bonds_given_to_the_outer_waters": 12, "hydrogen_bonds_taken_from_them": 1, "ωB97M-V_charge_on_them_e": 1.04, "B3LYP-D4_bonds_to_the_centre_Å": {"H₂O": [1.903, 1.906, 1.907, 1.907, 1.916, 1.925]}, "ωB97M-V_chemical_potential_less_that_with_no_outer_waters_kJ_per_mol": -100.4}]}, {"species": "C₈H₄O₄²⁻", "spin": "singlet", "ωB97M-V_most_negative_donor's_charge_e": -0.77, "ωB97M-V_levels_eV": {"highest filled": -8.774, "lowest empty": 1.105}, "ωB97M-V_dipole_D": 17.43, "ωB97M-V_SMD_solvation_energy_kJ_per_mol": -867.9, "CCSD_T1_diagnostic": 0.0168, "B3LYP-D4_zero_point_energy_kJ_per_mol": 273.7, "symmetry_number": 2, "searched": {"relaxations by the learned potential": 176, "constitutions ranked by DFT": 1, "forms that DFT began to relax": 1}, "its_clusters_with_outer_waters": [{"hydrogen_bonds_given_to_the_outer_waters": 0, "hydrogen_bonds_taken_from_them": 8, "ωB97M-V_charge_on_them_e": -0.6, "ωB97M-V_chemical_potential_less_that_with_no_outer_waters_kJ_per_mol": -38.0}, {"hydrogen_bonds_given_to_the_outer_waters": 0, "hydrogen_bonds_taken_from_them": 8, "ωB97M-V_charge_on_them_e": -0.59, "ωB97M-V_chemical_potential_less_that_with_no_outer_waters_kJ_per_mol": -31.3}, {"hydrogen_bonds_given_to_the_outer_waters": 0, "hydrogen_bonds_taken_from_them": 9, "ωB97M-V_charge_on_them_e": -0.59, "ωB97M-V_chemical_potential_less_that_with_no_outer_waters_kJ_per_mol": -35.0}]}, {"species": "[Al(C₈H₄O₄)(H₂O)₄]⁺", "spin": "singlet", "coordination_number": 6, "shape": "octahedral", "opposite_each_other": ["H₂O and H₂O", "H₂O and carboxyl O of C₈H₄O₄", "H₂O and carboxyl O of C₈H₄O₄"], "bonds_to_the_centre": [{"donor": "carboxyl O of C₈H₄O₄", "B3LYP-D4_lengths_Å": [1.822, 1.825], "ωB97M-V_bond_orders": [0.46, 0.46]}, {"donor": "H₂O", "B3LYP-D4_lengths_Å": [1.937, 1.942, 1.946, 1.951], "ωB97M-V_bond_orders": [0.35, 0.34, 0.34, 0.35]}], "ωB97M-V_charges_e": {"Al": 1.5, "C₈H₄O₄": -1.37, "H₂O, on average": 0.22}, "most_positive_proton": {"on": "O", "ωB97M-V_charge_e": 0.454, "B3LYP-D4_bond_length_Å": 0.972}, "ωB97M-V_levels_eV": {"highest filled": -9.537, "lowest empty": 0.421}, "ωB97M-V_dipole_D": 24.92, "ωB97M-V_SMD_solvation_energy_kJ_per_mol": -492.1, "CCSD_T1_diagnostic": 0.0132, "B3LYP-D4_zero_point_energy_kJ_per_mol": 551.9, "symmetry_number": 2, "searched": {"relaxations by the learned potential": 220, "constitutions ranked by DFT": 31, "forms that DFT began to relax": 9}, "other_forms": [{"form": "[Al(C₈H₅O₄)(OH)(H₂O)₄]⁺", "spin": "singlet", "shape": "octahedral", "donors": {"carboxyl O of C₈H₅O₄": 1, "H₂O": 4, "OH": 1}, "the_ligands'_movable_protons_are_on": {"carboxyl O": 1}, "free_energy_above_it_with_no_outer_waters_kJ_per_mol": {"ωB97M-V": 13.5, "PBE0-D3(BJ)": 12.8, "r²SCAN-D4": 7.5, "LC-ωPBE-D3(BJ)": 20.1}}], "B3LYP-D4_harmonic_wavenumbers_cm⁻¹": "37 44 84 90 105 128 146 147 173 186 197 204 219 228 229 247 249 270 296 310 317 346 360 367 377 405 406 415 450 466 492 511 531 566 596 664 689 707 715 717 741 750 753 816 827 880 893 918 999 1038 1067 1106 1162 1166 1186 1277 1356 1379 1405 1469 1511 1578 1589 1590 1602 1618 1636 1654 1664 3189 3199 3208 3212 3728 3734 3735 3740 3794 3806 3806 3810", "B3LYP-D4_atoms_Å": "Al 0.000 0.000 0.000; O -0.324 1.047 -1.456; C -1.279 1.819 -1.866; O -1.110 2.639 -2.773; C -2.657 1.655 -1.269; C -3.710 1.538 -2.191; C -5.027 1.370 -1.765; C -5.317 1.360 -0.398; C -4.286 1.521 0.527; C -2.949 1.646 0.113; C -1.930 1.814 1.214; O -0.842 1.114 1.175; O -2.177 2.579 2.151; H -3.483 1.569 -3.259; H -5.826 1.255 -2.501; H -6.345 1.238 -0.051; H -4.510 1.539 1.595; O 0.508 -1.065 1.537; O -1.508 -1.207 -0.276; O 1.708 0.910 0.199; O 0.965 -1.269 -1.109; H 0.024 -0.944 2.371; H 0.713 -2.011 1.450; H -1.995 -1.170 -1.118; H -2.176 -1.282 0.427; H 2.163 0.877 1.058; H 1.775 1.824 -0.126; H 0.732 -2.212 -1.115; H 1.932 -1.205 -1.178", "forms_compared_with_outer_waters": {"about": "Each is from its own search, and as DFT left it. Their free energies are by ωB97M-V and the learned potential's vibrations, and are unsure by about 10 kJ/mol. ", "forms": [{"form": "[Al(C₈H₄O₄)(H₂O)₄]⁺", "spin": "singlet", "shape": "octahedral", "donors": {"carboxyl O of C₈H₄O₄": 2, "H₂O": 4}, "free_energy_kJ_per_mol": 0}, {"form": "[Al(C₈H₅O₄)(OH)(H₂O)₄]⁺", "spin": "singlet", "shape": "octahedral", "donors": {"carboxyl O of C₈H₅O₄": 1, "H₂O": 4, "OH": 1}, "the_ligands'_movable_protons_are_on": {"carboxyl O": 1}, "free_energy_kJ_per_mol": 32}]}, "its_clusters_with_outer_waters": [{"hydrogen_bonds_given_to_the_outer_waters": 8, "hydrogen_bonds_taken_from_them": 3, "ωB97M-V_charge_on_them_e": 0.49, "B3LYP-D4_bonds_to_the_centre_Å": {"carboxyl O of C₈H₄O₄": [1.85, 1.855], "H₂O": [1.908, 1.915, 1.934, 1.95]}, "ωB97M-V_chemical_potential_less_that_with_no_outer_waters_kJ_per_mol": -66.9}], "the_first_cluster's_B3LYP-D4_atoms_Å": "Al 0.000 0.000 0.000; O -0.467 1.289 -1.242; C -1.500 1.969 -1.573; O -1.428 2.906 -2.392; C -2.855 1.600 -1.024; C -3.898 1.556 -1.963; C -5.197 1.215 -1.589; C -5.482 0.955 -0.246; C -4.464 1.040 0.704; C -3.142 1.337 0.334; C -2.145 1.373 1.466; O -0.996 0.821 1.332; O -2.494 1.901 2.539; H -3.676 1.783 -3.007; H -5.985 1.161 -2.343; H -6.496 0.695 0.065; H -4.687 0.858 1.756; O 0.626 -1.271 1.288; O -1.479 -1.193 -0.439; O 1.516 1.068 0.446; O 1.053 -0.898 -1.351; H 0.170 -1.390 2.157; H 1.010 -2.142 1.009; H -1.211 -2.030 -0.884; H -1.995 -1.471 0.376; H 2.250 0.664 0.983; H 1.934 1.704 -0.206; H 0.680 -1.758 -1.668; H 2.000 -1.106 -1.059; O 3.491 -1.476 -0.598; H 3.991 -0.980 -1.294; H 3.627 -0.997 0.250; O -2.713 -1.860 1.812; H -2.020 -1.765 2.503; H -2.990 -2.788 1.856; O 4.508 -0.075 -2.710; H 4.999 0.738 -2.520; H 3.645 0.221 -3.098; O -0.160 -3.285 -1.596; H -0.237 -3.897 -2.342; H 0.489 -3.667 -0.963; O 1.991 0.465 -3.680; H 1.534 0.043 -2.925; H 1.693 1.401 -3.655; O 1.096 3.098 -3.352; H 1.167 3.840 -3.970; H 0.152 3.079 -3.036; O 2.721 2.764 -1.182; H 2.164 2.949 -1.978; H 3.505 2.311 -1.528; O -1.283 0.878 4.739; H -0.500 1.400 4.974; H -1.671 1.332 3.946; O 2.330 -1.062 4.100; H 1.372 -1.222 3.979; H 2.686 -1.908 4.411; O 1.783 -3.514 0.328; H 2.123 -4.213 0.907; H 2.567 -3.063 -0.049; O -0.578 -1.464 3.672; H -0.840 -0.615 4.131; H -0.674 -2.180 4.318; O 3.496 -0.101 1.828; H 3.104 -0.482 2.656; H 4.228 0.468 2.113"}], "run_times": ["a search by a learned potential (OrbMol-v2, with a cheap continuum), with single points by B3LYP-D4 in C-PCM water in PySCF, 3 runs (3 to 22 atoms): 18 to 169 s each on 8 vCPUs (AMD EPYC).", "relaxation of the likeliest forms by B3LYP-D4 in C-PCM water, in PySCF, 2 runs (16 to 19 atoms): 53 to 181 s each on 8 vCPUs (AMD EPYC).", "a search by a learned potential (OrbMol-v2, with a cheap continuum), with single points and forces by B3LYP-D4 in C-PCM water in PySCF (22 atoms): 209 s on 8 vCPUs (AMD EPYC).", "relaxation of the likeliest forms by B3LYP-D4 in C-PCM water, in PySCF (3 atoms): 17 s on 4 vCPUs (AMD EPYC).", "vibrations by B3LYP-D4 in C-PCM water, in PySCF (3 atoms): 5 s on 4 vCPUs (AMD EPYC).", "def2-TZVPD single points in PySCF, in four functionals in SMD water, and in ωB97M-V also in C-PCM and a vacuum, 4 runs (3 to 19 atoms): 11 to 449 s each on 4 vCPUs (AMD EPYC).", "vibrations by B3LYP-D4 in C-PCM water, in PySCF, 3 runs (16 to 29 atoms): 187 to 1,845 s each on 16 vCPUs (AMD EPYC).", "a search of outer waters by a learned potential (OrbMol-v2, with a cheap continuum), 8 runs (52 to 68 atoms): 811 to 1,882 s each on 32 vCPUs (AMD EPYC).", "relaxation with outer waters by B3LYP-D4 in C-PCM water, in PySCF, 6 runs (52 to 55 atoms): 518 to 1,426 s each on 16 vCPUs (AMD EPYC).", "vibrations with outer waters by B3LYP-D4 in C-PCM water, in PySCF, 16 runs (52 to 65 atoms): 1,376 to 3,756 s each on 32 vCPUs (AMD EPYC, Intel Xeon).", "def2-TZVPD single points in PySCF, in three functionals in SMD water, 3 runs (55 atoms): 827 to 2,255 s each on 16 vCPUs (AMD EPYC).", "def2-TZVPD single points in PySCF, in three functionals in SMD water, 4 runs (52 to 65 atoms): 603 to 1,880 s each on 32 vCPUs (AMD EPYC, Intel Xeon).", "a search by a learned potential (OrbMol-v2, with a cheap continuum), with single points and forces by B3LYP-D4 in C-PCM water in PySCF (32 atoms): 1,167 s on 16 vCPUs (AMD EPYC).", "relaxation of the likeliest forms by B3LYP-D4 in C-PCM water, in PySCF (32 atoms): 1,297 s on 16 vCPUs (AMD EPYC).", "def2-TZVPD single points in PySCF, in four functionals in SMD water, and in ωB97M-V also in C-PCM and a vacuum, 4 runs (29 to 32 atoms): 1,065 to 1,228 s each on 8 vCPUs (AMD EPYC, Intel Xeon).", "vibrations by B3LYP-D4 in C-PCM water, in PySCF (32 atoms): 1,217 s on 32 vCPUs (Intel Xeon).", "relaxation with outer waters by B3LYP-D4 in C-PCM water, in PySCF, 2 runs (65 to 68 atoms): 1,023 to 1,549 s each on 32 vCPUs (AMD EPYC, Intel Xeon).", "def2-TZVPD single points in PySCF, in three functionals in SMD water (68 atoms): 1,135 s on 60 vCPUs (AMD EPYC)."]}